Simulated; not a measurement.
{"material": "amorphous SiO₂/largely crystalline HfO₂ with an oxide layer of 75% B and 25% La", "family": "dipole layers between amorphous silica and largely crystalline hafnia", "design": {"dopant": "B", "codopant": "La", "share": 25}, "added_cations_1e14_per_cm2": {"B": 5.44, "La": 1.81}, "method": "Learned potentials made this structure. NEP89 quenched the two films, and PET-MAD relaxed them, and then, with every mass set to 25 u, melted the middle of the stack at 5000 K, held it at 3200 K for 4.5 ps, cooled it to 1400 K in 9 ps and then to 100 K, and relaxed it. r²SCAN at 500 eV (PAW, Γ point, dipole correction) then relaxed it for up to 12 steps, towards 0.12 eV/Å. Atoms tagged 0 stayed where the potentials put them, and those tagged 2 moved as one body. The undoped stacks' and crystalline oxides' values were calculated beforehand in the DFT code, with the same PAW files. A threshold shift is the vacuum step of a blank, which is the same stack with a layer of HfO₂, less this stack's.", "check_against_measurements": "This method missed its check: for six elements, differences between mean shifts were 0.32 V off, where 0.25 was allowed and predicting no change gives 0.44. That supports a large change's direction, and not its size. The other quantities are unchecked.", "limits": "There is no silicon channel, gate metal or fixed charge, and the layer was put at the interface by hand. The potentials have no explicit long-range electrostatics. PET-MAD's energies favour large dipoles more than r²SCAN's do, so it probably exaggerates differences between layers. The slab's free faces can set its gap. The melt's height is fixed by an assumed volume for each oxide, which the added thickness mostly repeats.", "note": "This is one small glass. Its step scatters from glass to glass by 0.6 to 1.2 V, depending on the layer, so only the mean of many is a prediction. A state's shares are as the DFT code divides it among the atoms, and another division would give other shares.", "zero_of_the_shifts": "The blank only adds HfO₂ to HfO₂, which should shift nothing, yet its vacuum step lies 0.26 ± 0.05 V from that of the stack with no layer, for an unknown cause. So the zero of these shifts is unsure by about that much, and those from the blank were mostly more negative than the measured ones.", "threshold_shift_of_all_cells_V": {"mean": -0.348, "standard_error": 0.078, "cells": 126, "mean_from_the_stack_with_no_layer": -0.085}, "r2SCAN": {"vacuum_step_hafnia_less_silica_eV": -0.307, "slab_gap_eV": 4.266, "highest_filled_state_shares": {"Si": 0.0, "O": 0.95, "Hf": 0.03, "B": 0.02, "La": 0.01}, "lowest_empty_state_shares": {"Si": 0.02, "O": 0.43, "Hf": 0.54, "B": 0.0, "La": 0.01}, "threshold_shift_V": -1.309, "largest_force_left_eV_per_angstrom": 0.084, "dopants": {"B": {"effective_coordination_number": 2.96, "oxygen_bond_angstrom": 1.368, "share_of_its_oxygens_on_Si": 0.25, "share_of_its_oxygens_on_Hf": 0.56}, "La": {"effective_coordination_number": 4.28, "oxygen_bond_angstrom": 2.393, "share_of_its_oxygens_on_Si": 0.1, "share_of_its_oxygens_on_Hf": 0.8}}, "Si_O_Si_bridges": 45, "oxygens_on_one_Si": 6, "O_O_bonds": 0}, "structure_from_the_learned_potentials": {"cell_angstrom": [10.5, 10.5, 29.0], "elements": "Si O Si O O O O O O Si O O O O Si Si O Si O Si O O O O Si O Si Si O O Si O O Si Si Si O O O Si O Si O O O Si Si Si Si O O O O O O O O O O O Si Si O O Si O O Si O O O O Hf O O O O O O O O O O O Hf Hf Hf O Hf O O O O O Hf Hf O O Hf O Hf O O O Hf O O O O Hf Hf O O Hf O O O O Hf Hf O O Hf Hf O O Hf O O Hf O O O Hf Hf O O O Hf O Hf O Hf O O O B B O O La B O O O B O B O B La O O O", "tags": "11101010110010101110000110000110000010011010110111100110111000100001110011112122211211121222111221212222121122212221211121121112211112211221222211111111111111111111", "positions_angstrom": [[7.672, 8.114, 13.422], [0.277, 1.078, 10.611], [2.123, 8.587, 11.787], [9.895, 1.526, 6.255], [3.705, 2.986, 12.564], [2.95, 8.216, 5.532], [1.204, 9.631, 12.605], [3.954, 6.67, 8.957], [9.714, 3.029, 11.894], [0.176, 1.766, 12.098], [7.539, 0.433, 5.486], [5.524, 9.154, 5.457], [8.558, 7.528, 14.627], [8.316, 4.594, 7.898], [7.418, 0.042, 11.712], [4.426, 3.384, 8.78], [3.67, 0.599, 11.204], [7.24, 4.415, 9.062], [2.262, 2.602, 10.271], [0.412, 2.685, 6.797], [1.203, 8.597, 7.444], [1.874, 0.763, 8.422], [1.94, 2.366, 6.381], [7.286, 5.752, 9.982], [8.058, 5.832, 11.406], [10.326, 4.081, 6.232], [7.068, 9.426, 5.928], [8.041, 10.284, 8.527], [0.317, 2.795, 8.426], [5.067, 8.902, 10.205], [4.57, 9.781, 11.477], [9.375, 7.399, 7.478], [2.1, 6.208, 7.027], [9.219, 7.242, 5.86], [4.06, 9.236, 6.187], [2.875, 1.327, 7.232], [10.114, 0.753, 13.239], [3.12, 4.274, 8.452], [8.546, 5.795, 5.535], [8.131, 3.058, 11.561], [8.19, 9.553, 12.765], [1.636, 7.568, 6.254], [6.236, 8.315, 14.187], [5.764, 4.244, 8.427], [7.733, 3.17, 10.001], [3.583, 2.219, 11.139], [8.265, 1.59, 6.363], [3.936, 8.299, 9.207], [0.444, 6.681, 10.558], [4.772, 2.875, 10.278], [7.714, 10.253, 10.133], [0.289, 7.352, 5.328], [3.415, 0.221, 6.188], [9.674, 5.878, 11.135], [1.38, 7.159, 11.816], [9.588, 9.929, 8.191], [7.535, 7.14, 12.145], [5.89, 10.29, 12.179], [7.625, 1.609, 12.111], [7.849, 1.303, 7.942], [10.303, 8.498, 8.241], [2.657, 5.803, 8.501], [1.407, 5.871, 9.543], [7.112, 9.356, 7.56], [8.732, 4.411, 6.354], [4.313, 8.902, 7.738], [8.168, 8.371, 5.326], [1.129, 1.802, 9.427], [2.605, 8.729, 10.172], [10.41, 8.012, 9.781], [4.19, 2.051, 7.878], [7.878, 3.098, 5.861], [6.834, 3.842, 16.99], [6.694, 6.195, 17.7], [2.406, 8.786, 18.246], [0.664, 0.956, 19.954], [0.777, 4.265, 23.673], [8.82, 4.155, 16.726], [4.279, 4.266, 23.673], [0.778, 9.515, 23.674], [9.53, 1.856, 21.664], [4.236, 0.689, 19.995], [4.284, 5.759, 19.889], [7.779, 9.514, 23.673], [7.005, 7.386, 16.04], [8.2, 9.763, 18.487], [6.066, 1.706, 19.451], [4.28, 9.514, 23.673], [4.092, 8.157, 14.755], [6.029, 9.831, 21.854], [6.027, 1.858, 21.664], [9.53, 9.831, 21.853], [7.841, 5.749, 20.087], [4.645, 8.24, 19.365], [3.502, 4.402, 17.951], [2.528, 8.364, 23.244], [4.275, 7.074, 23.611], [3.092, 0.874, 17.587], [9.53, 3.114, 23.246], [4.822, 4.453, 16.273], [4.279, 5.699, 22.143], [7.781, 4.265, 23.674], [7.781, 7.072, 23.614], [4.28, 1.824, 23.62], [9.46, 6.95, 19.524], [2.528, 4.583, 21.855], [6.996, 2.24, 15.908], [5.125, 8.158, 16.567], [9.53, 4.578, 21.851], [6.029, 3.114, 23.247], [9.53, 8.363, 23.245], [7.879, 0.669, 20.045], [0.779, 7.072, 23.617], [4.28, 0.452, 22.148], [2.523, 7.11, 21.66], [2.216, 3.47, 16.763], [0.78, 1.824, 23.619], [3.718, 10.065, 15.805], [6.127, 6.794, 19.524], [2.478, 1.575, 19.488], [2.531, 1.862, 21.665], [2.242, 7.783, 14.944], [9.42, 2.12, 19.388], [2.529, 3.116, 23.248], [2.566, 3.44, 19.393], [7.861, 9.204, 16.595], [4.332, 9.559, 17.885], [6.03, 4.582, 21.855], [6.03, 7.107, 21.662], [2.71, 7.192, 19.464], [10.162, 3.801, 18.659], [9.849, 6.021, 17.736], [0.843, 6.396, 20.039], [7.78, 0.449, 22.146], [0.778, 5.701, 22.144], [0.156, 9.701, 14.884], [7.576, 8.224, 19.569], [7.779, 1.822, 23.616], [0.78, 0.451, 22.147], [2.585, 6.159, 17.794], [7.781, 5.698, 22.144], [9.532, 7.107, 21.662], [6.029, 8.364, 23.243], [2.53, 9.835, 21.856], [6.11, 0.12, 18.187], [1.534, 2.275, 12.745], [2.392, 2.972, 15.553], [9.642, 4.635, 17.685], [7.598, 2.935, 18.854], [3.657, 8.798, 12.503], [8.57, 0.804, 15.506], [3.102, 0.713, 16.207], [2.386, 3.732, 14.41], [9.273, 0.923, 17.758], [4.455, 6.215, 14.655], [0.363, 10.099, 13.638], [2.609, 1.611, 15.319], [5.245, 5.354, 15.32], [7.676, 4.466, 12.231], [2.537, 3.027, 13.266], [0.767, 7.899, 16.533], [5.184, 3.16, 18.378], [9.909, 8.642, 18.55], [6.627, 5.432, 15.272]]}, "structure_after_r2SCAN": {"cell_angstrom": [10.5, 10.5, 29.0], "elements": "Si O Si O O O O O O Si O O O O Si Si O Si O Si O O O O Si O Si Si O O Si O O Si Si Si O O O Si O Si O O O Si Si Si Si O O O O O O O O O O O Si Si O O Si O O Si O O O O Hf O O O O O O O O O O O Hf Hf Hf O Hf O O O O O Hf Hf O O Hf O Hf O O O Hf O O O O Hf Hf O O Hf O O O O Hf Hf O O Hf Hf O O Hf O O Hf O O O Hf Hf O O O Hf O Hf O Hf O O O B B O O La B O O O B O B O B La O O O", "tags": "11101010110010101110000110000110000010011010110111100110111000100001110011112122211211121222111221212222121122212221211121121112211112211221222211111111111111111111", "positions_angstrom": [[7.817, 8.112, 13.328], [0.278, 1.082, 10.587], [2.192, 8.567, 11.771], [9.895, 1.526, 6.255], [3.742, 2.957, 12.555], [2.95, 8.216, 5.532], [1.279, 9.65, 12.526], [3.954, 6.67, 8.957], [9.75, 3.04, 11.88], [0.2, 1.768, 12.074], [7.539, 0.433, 5.486], [5.524, 9.154, 5.457], [8.742, 7.465, 14.458], [8.316, 4.594, 7.898], [7.469, 0.056, 11.7], [4.426, 3.384, 8.78], [3.731, 0.584, 11.161], [7.24, 4.41, 9.06], [2.295, 2.59, 10.248], [0.412, 2.685, 6.797], [1.203, 8.597, 7.444], [1.874, 0.763, 8.422], [1.94, 2.366, 6.381], [7.284, 5.752, 9.959], [8.085, 5.838, 11.364], [10.326, 4.081, 6.232], [7.068, 9.426, 5.928], [8.041, 10.284, 8.527], [0.317, 2.795, 8.426], [5.116, 8.898, 10.171], [4.636, 9.776, 11.449], [9.375, 7.399, 7.478], [2.1, 6.208, 7.027], [9.219, 7.242, 5.86], [4.06, 9.236, 6.187], [2.875, 1.327, 7.232], [10.18, 0.737, 13.207], [3.12, 4.274, 8.452], [8.546, 5.795, 5.535], [8.166, 3.074, 11.55], [8.298, 9.57, 12.698], [1.636, 7.568, 6.254], [6.413, 8.32, 14.123], [5.764, 4.244, 8.427], [7.744, 3.171, 9.993], [3.61, 2.2, 11.129], [8.265, 1.59, 6.363], [3.963, 8.292, 9.205], [0.466, 6.686, 10.553], [4.789, 2.878, 10.27], [7.726, 10.259, 10.12], [0.289, 7.352, 5.328], [3.415, 0.221, 6.188], [9.699, 5.86, 11.093], [1.412, 7.157, 11.803], [9.588, 9.929, 8.191], [7.586, 7.188, 12.03], [5.949, 10.279, 12.168], [7.666, 1.621, 12.093], [7.849, 1.303, 7.942], [10.303, 8.498, 8.241], [2.657, 5.803, 8.501], [1.412, 5.866, 9.536], [7.112, 9.356, 7.56], [8.732, 4.411, 6.354], [4.313, 8.902, 7.738], [8.168, 8.371, 5.326], [1.14, 1.808, 9.423], [2.637, 8.714, 10.149], [10.43, 8.018, 9.778], [4.19, 2.051, 7.878], [7.878, 3.098, 5.861], [7.037, 3.835, 16.832], [6.916, 6.1, 17.556], [2.688, 8.792, 18.117], [0.947, 0.958, 19.76], [1.073, 4.243, 23.506], [9.015, 4.161, 16.536], [4.574, 4.243, 23.506], [1.074, 9.492, 23.506], [9.826, 1.834, 21.496], [4.532, 0.655, 19.82], [4.554, 5.727, 19.715], [8.074, 9.491, 23.505], [7.228, 7.327, 15.938], [8.492, 9.718, 18.368], [6.351, 1.686, 19.29], [4.575, 9.492, 23.506], [4.303, 8.131, 14.673], [6.325, 9.809, 21.686], [6.322, 1.836, 21.496], [9.825, 9.809, 21.685], [8.122, 5.709, 19.919], [4.933, 8.219, 19.229], [3.763, 4.398, 17.832], [2.823, 8.341, 23.077], [4.571, 7.052, 23.444], [3.402, 0.868, 17.442], [9.825, 3.092, 23.078], [4.996, 4.416, 16.094], [4.575, 5.677, 21.976], [8.076, 4.242, 23.506], [8.077, 7.05, 23.446], [4.576, 1.802, 23.453], [9.742, 6.899, 19.371], [2.824, 4.561, 21.688], [7.148, 2.243, 15.73], [5.351, 8.09, 16.474], [9.825, 4.556, 21.684], [6.325, 3.092, 23.079], [9.825, 8.341, 23.077], [8.168, 0.653, 19.88], [1.074, 7.05, 23.45], [4.576, 0.43, 21.98], [2.818, 7.087, 21.492], [2.431, 3.418, 16.712], [1.075, 1.801, 23.452], [4.022, 10.068, 15.651], [6.398, 6.752, 19.382], [2.766, 1.567, 19.335], [2.826, 1.839, 21.498], [2.44, 7.826, 14.8], [9.704, 2.1, 19.214], [2.824, 3.094, 23.081], [2.85, 3.431, 19.275], [8.128, 9.094, 16.501], [4.619, 9.551, 17.775], [6.326, 4.559, 21.688], [6.325, 7.085, 21.494], [2.992, 7.185, 19.307], [10.402, 3.78, 18.445], [10.077, 6.006, 17.543], [1.13, 6.364, 19.862], [8.076, 0.427, 21.979], [1.074, 5.679, 21.976], [0.298, 9.684, 14.819], [7.847, 8.173, 19.402], [8.074, 1.8, 23.448], [1.076, 0.429, 21.979], [2.857, 6.163, 17.636], [8.077, 5.676, 21.977], [9.828, 7.084, 21.494], [6.324, 8.342, 23.076], [2.826, 9.813, 21.689], [6.415, 0.102, 18.019], [1.581, 2.24, 12.685], [2.561, 2.952, 15.488], [9.862, 4.615, 17.488], [7.869, 2.887, 18.649], [3.736, 8.773, 12.449], [8.692, 0.769, 15.404], [3.406, 0.712, 16.068], [2.359, 3.719, 14.362], [9.535, 0.881, 17.596], [4.637, 6.187, 14.476], [0.466, 10.093, 13.579], [2.893, 1.618, 15.196], [5.425, 5.322, 15.146], [7.708, 4.485, 12.208], [2.562, 3.0, 13.237], [0.976, 7.877, 16.408], [5.453, 3.166, 18.246], [10.201, 8.609, 18.436], [6.807, 5.41, 15.106]]}, "run_times": ["melt and quench of 2 cells with the learned potential PET-MAD, 64 runs (164 atoms): 2,804 to 8,060 s each on 4 vCPUs (AMD EPYC, Intel Xeon).", "r²SCAN relaxation, 128 runs (164 atoms): 140 to 1,223 s each on 16 vCPUs (AMD EPYC, Intel Xeon).", "HSE06 single point, 4 runs (164 atoms): 433 to 554 s each on 16 vCPUs (AMD EPYC)."]}